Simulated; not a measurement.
{"formula": "ZnSb2O4", "space_group": "P4_2/mbc", "property": "phonon spectrum", "method": {"name": "harmonic phonons by finite displacements in r²SCAN", "program": "The DFT code for the forces and phonopy 4.13 for the interpolation, with our own scripts for the force constants and sums", "known_error": "In our tests of r²SCAN on insulators without moments, the highest optical frequency at Γ, without any longitudinal shift, was typically 1.3% from the measured one (91 crystals) and the entropy at 298 K 1.2% (62), with nine in ten within about 6 and 4%, but one soft polar mode was 30% too low."}, "notes": ["The force constants are from frozen waves at 6 distinct wavevectors, on a superlattice that is at least 11 Å across.", "The LO–TO splitting is from Born charges and ε∞ found by perturbation theory with r²SCAN.", "The sums over the modes are given whether or not the crystal survives to each temperature, and leave out anharmonicity and thermal expansion.", "An instability between the calculated wavevectors could be missed, as could a weak one to a uniform strain.", "The Debye temperature is that of a Debye spectrum with the same mean frequency, and can lie far from the usual one, which rests on the sound waves.", "The dispersion's lines are in the reciprocal axes of the conventional cell, and run from Γ up to the wave that doubles the primitive cell. A point with * is interpolated, which is least sure for the lowest branches, and can make a real mode imaginary. At ζ = 0 the longitudinal modes have their shift for that direction.", "The values leave out spin–orbit coupling.", "The remaining notes are on the crystal's structure and ground state.", "The gap in r²SCAN is typically 20 to 30% too narrow, by our tests."], "caution": "The crystal's structure or ground state is in some doubt; see the notes after the results.", "values": {"has_imaginary_modes": false, "highest_frequency_cm-1": 740, "optical_frequencies_at_gamma_cm-1": [52, 52, 56, 57, 80, 84, 84, 90, 90, 94, 96, 98, 103, 108, 108, 113, 113, 121, 125, 141, 144, 144, 152, 152, 157, 157, 159, 162, 177, 177, 196, 197, 204, 204, 206, 206, 218, 243, 243, 252, 269, 269, 270, 298, 317, 317, 327, 328, 333, 333, 336, 356, 359, 387, 411, 411, 428, 445, 471, 471, 472, 472, 481, 514, 515, 570, 570, 570, 572, 581, 581, 595, 616, 616, 629, 669, 691, 701, 701, 709, 740], "frequencies_at_zone_boundary_cm-1": {"M": [23, 23, 38, 38, 52, 52, 54, 54, 77, 77, 94, 94, 105, 105, 110, 110, 112, 112, 115, 115, 122, 122, 125, 125, 150, 150, 152, 152, 165, 165, 171, 171, 187, 187, 201, 201, 205, 205, 206, 206, 220, 220, 264, 264, 269, 269, 325, 325, 325, 325, 327, 327, 352, 352, 358, 358, 389, 389, 412, 412, 470, 470, 478, 478, 502, 502, 506, 506, 570, 570, 571, 571, 577, 577, 606, 606, 647, 647, 697, 697, 705, 705, 721, 721], "X": [34, 34, 42, 42, 56, 56, 61, 61, 68, 68, 91, 91, 95, 95, 108, 108, 112, 112, 123, 123, 124, 124, 135, 135, 137, 137, 148, 148, 158, 158, 184, 184, 194, 194, 197, 197, 202, 202, 207, 207, 240, 240, 264, 264, 269, 269, 314, 314, 327, 327, 327, 327, 343, 343, 372, 372, 378, 378, 431, 431, 459, 459, 465, 465, 504, 504, 512, 512, 570, 570, 571, 571, 579, 579, 612, 612, 634, 634, 693, 693, 701, 701, 730, 730], "Z": [40, 40, 67, 67, 70, 70, 75, 75, 81, 81, 85, 85, 96, 96, 96, 96, 112, 112, 118, 118, 146, 146, 157, 157, 159, 159, 168, 168, 179, 179, 182, 182, 190, 190, 190, 190, 201, 201, 215, 215, 216, 216, 218, 218, 316, 316, 316, 316, 323, 323, 352, 352, 353, 353, 372, 372, 373, 373, 416, 416, 455, 455, 465, 465, 476, 476, 503, 503, 568, 568, 589, 589, 605, 605, 651, 651, 654, 654, 688, 688, 697, 697, 715, 715], "R": [47, 47, 54, 54, 65, 65, 71, 71, 82, 82, 88, 88, 95, 95, 98, 98, 114, 114, 122, 122, 150, 150, 153, 153, 158, 158, 165, 165, 171, 171, 172, 172, 192, 192, 196, 196, 210, 210, 212, 212, 216, 216, 218, 218, 312, 312, 315, 315, 347, 347, 350, 350, 354, 354, 361, 361, 386, 386, 393, 393, 459, 459, 465, 465, 491, 491, 495, 495, 575, 575, 575, 575, 616, 616, 628, 628, 673, 673, 683, 683, 704, 704, 707, 707], "A": [54, 54, 54, 54, 57, 57, 57, 57, 82, 82, 82, 82, 107, 107, 107, 107, 115, 115, 115, 115, 147, 147, 147, 147, 166, 166, 166, 166, 177, 177, 177, 177, 190, 190, 190, 190, 211, 211, 211, 211, 214, 214, 214, 214, 322, 322, 322, 322, 341, 341, 341, 341, 369, 369, 369, 369, 376, 376, 376, 376, 471, 471, 471, 471, 489, 489, 489, 489, 575, 575, 575, 575, 616, 616, 616, 616, 691, 691, 691, 691, 697, 697, 697, 697]}, "dispersion_cm-1": {"(ζ, 0, 0)": {"ζ = 0": [0, 0, 0, 52, 52, 56, 57, 80, 84, 89, 90, 94, 94, 96, 98, 103, 108, 108, 113, 113, 121, 125, 141, 144, 145, 152, 152, 157, 157, 159, 162, 177, 177, 196, 197, 204, 206, 206, 209, 218, 243, 245, 252, 269, 269, 270, 297, 317, 327, 328, 333, 333, 336, 354, 356, 359, 387, 411, 411, 428, 445, 471, 471, 472, 481, 510, 514, 515, 570, 570, 570, 572, 581, 582, 595, 616, 629, 668, 669, 691, 701, 709, 717, 740], "ζ = 1/4*": [18, 22, 30, 48, 54, 55, 56, 70, 77, 83, 92, 93, 93, 94, 99, 111, 111, 112, 115, 117, 121, 124, 138, 138, 141, 149, 150, 150, 156, 160, 173, 181, 183, 195, 198, 203, 204, 204, 205, 216, 238, 243, 258, 268, 269, 269, 303, 318, 327, 328, 329, 332, 335, 353, 360, 364, 383, 397, 417, 438, 452, 458, 468, 471, 492, 510, 511, 514, 570, 570, 570, 571, 579, 580, 600, 621, 624, 651, 683, 694, 699, 707, 721, 737], "ζ = 1/2": [34, 34, 42, 42, 56, 56, 61, 61, 68, 68, 91, 91, 95, 95, 108, 108, 112, 112, 123, 123, 124, 124, 135, 135, 137, 137, 148, 148, 158, 158, 184, 184, 194, 194, 197, 197, 202, 202, 207, 207, 240, 240, 264, 264, 269, 269, 314, 314, 327, 327, 327, 327, 343, 343, 372, 372, 378, 378, 431, 431, 459, 459, 465, 465, 504, 504, 512, 512, 570, 570, 571, 571, 579, 579, 612, 612, 634, 634, 693, 693, 701, 701, 730, 730]}, "(ζ, ζ, 0)": {"ζ = 0": [0, 0, 0, 52, 52, 56, 57, 80, 84, 89, 90, 94, 94, 96, 98, 103, 108, 108, 113, 113, 121, 125, 141, 144, 145, 152, 152, 157, 157, 159, 162, 177, 177, 196, 197, 204, 206, 206, 209, 218, 243, 245, 252, 269, 269, 270, 297, 317, 327, 328, 333, 333, 336, 354, 356, 359, 387, 411, 411, 428, 445, 471, 471, 472, 481, 510, 514, 515, 570, 570, 570, 572, 581, 582, 595, 616, 629, 668, 669, 691, 701, 709, 717, 740], "ζ = 1/4*": [11, 25, 45, 46, 53, 55, 56, 64, 64, 84, 92, 94, 99, 100, 100, 107, 110, 112, 119, 120, 122, 123, 131, 136, 138, 148, 151, 152, 160, 160, 167, 184, 188, 194, 197, 200, 201, 205, 205, 215, 232, 234, 261, 267, 269, 269, 307, 321, 326, 327, 327, 335, 348, 349, 353, 369, 378, 396, 412, 437, 456, 460, 471, 475, 496, 507, 509, 513, 570, 570, 571, 571, 577, 580, 602, 612, 635, 650, 689, 695, 703, 704, 719, 734], "ζ = 1/2": [23, 23, 38, 38, 52, 52, 54, 54, 77, 77, 94, 94, 105, 105, 110, 110, 112, 112, 115, 115, 122, 122, 125, 125, 150, 150, 152, 152, 165, 165, 171, 171, 187, 187, 201, 201, 205, 205, 206, 206, 220, 220, 264, 264, 269, 269, 325, 325, 325, 325, 327, 327, 352, 352, 358, 358, 389, 389, 412, 412, 470, 470, 478, 478, 502, 502, 506, 506, 570, 570, 571, 571, 577, 577, 606, 606, 647, 647, 697, 697, 705, 705, 721, 721]}, "(0, 0, ζ)": {"ζ = 0": [0, 0, 0, 52, 52, 56, 57, 80, 84, 84, 90, 90, 96, 98, 102, 103, 108, 108, 113, 113, 121, 125, 141, 144, 144, 152, 152, 157, 157, 162, 168, 177, 177, 196, 197, 204, 204, 206, 206, 218, 243, 243, 252, 269, 269, 270, 297, 317, 317, 328, 333, 333, 336, 356, 359, 370, 387, 411, 411, 428, 445, 471, 471, 472, 472, 481, 514, 515, 570, 570, 570, 581, 581, 595, 616, 616, 629, 669, 691, 701, 701, 702, 709, 740], "ζ = 1/4*": [22, 22, 60, 61, 64, 64, 72, 80, 80, 81, 81, 82, 93, 102, 104, 109, 109, 116, 121, 121, 121, 134, 148, 148, 153, 153, 156, 164, 170, 172, 172, 180, 182, 187, 193, 193, 196, 202, 202, 213, 234, 234, 241, 255, 298, 298, 303, 319, 319, 330, 331, 331, 336, 358, 361, 384, 387, 400, 400, 427, 447, 468, 468, 472, 474, 474, 508, 508, 567, 567, 586, 588, 588, 602, 632, 632, 636, 664, 693, 697, 697, 701, 709, 730], "ζ = 1/2": [40, 40, 67, 67, 70, 70, 75, 75, 81, 81, 85, 85, 96, 96, 96, 96, 112, 112, 118, 118, 146, 146, 157, 157, 159, 159, 168, 168, 179, 179, 182, 182, 190, 190, 190, 190, 201, 201, 215, 215, 216, 216, 218, 218, 316, 316, 316, 316, 323, 323, 352, 352, 353, 353, 372, 372, 373, 373, 416, 416, 455, 455, 465, 465, 476, 476, 503, 503, 568, 568, 589, 589, 605, 605, 651, 651, 654, 654, 688, 688, 697, 697, 715, 715]}}, "density_of_states": {"bin_width_cm-1": 40, "percent_of_modes": [2, 9, 12, 9, 11, 8, 2, 3, 8, 5, 2, 5, 5, 0, 6, 4, 2, 6, 1]}, "mean_frequency_cm-1": 306, "mean_frequency_by_element_cm-1": {"Zn": 174, "Sb": 162, "O": 411}, "debye_temperature_of_the_mean_frequency_K": 587, "widest_gap_cm-1": 52, "branch_groups": [{"branches": 60, "range_cm-1": [0, 439], "kinetic_energy_percent": {"O": 43, "Sb": 37, "Zn": 20}}, {"branches": 8, "range_cm-1": [445, 515], "kinetic_energy_percent": {"O": 93}}, {"branches": 16, "range_cm-1": [567, 740], "kinetic_energy_percent": {"O": 93}}], "zero_point_energy_meV_per_atom": 56.9, "vibrational_free_energy_meV_per_atom": {"50 K": 56, "100 K": 54, "200 K": 40, "298 K": 18, "600 K": -86, "1000 K": -281}, "vibrational_entropy_J_per_K_mol_atoms": {"50 K": 2.9, "100 K": 8.2, "200 K": 17.6, "298 K": 24.9, "600 K": 40.4, "1000 K": 52.6}, "isochoric_heat_capacity_J_per_K_mol_atoms": {"50 K": 5.0, "100 K": 10.4, "200 K": 16.8, "298 K": 20.1, "600 K": 23.5, "1000 K": 24.4}, "isochoric_specific_heat_at_298_K_J_per_g_K": 0.377, "mean_on_site_force_constant_N_per_m": {"Zn": 141, "Sb": 330, "O": 194}, "rms_displacement_along_one_axis_at_298_K_Å": {"Zn": 0.108, "Sb": 0.109, "O": 0.125}, "rms_displacement_along_one_axis_at_0_K_Å": {"Zn": 0.044, "Sb": 0.038, "O": 0.062}, "rms_displacement_by_axis_at_298_K_Å": {"Zn": {"c": 0.083, "perpendicular to c": 0.119}, "Sb": {"c": 0.1, "perpendicular to c": 0.113}, "O": {"c": 0.095, "perpendicular to c": 0.138}}}, "measured": ["Measured: highest zone-centre phonon 676 cm⁻¹ (micro-Raman)."], "structure": {"cell": {"a": 8.559, "c": 5.949}, "sites": [["Zn", "4d", 0, 0.5, 0.25], ["Sb", "8h", 0.1633, 0.1782, 0], ["O", "8g", 0.1806, 0.6806, 0.25], ["O", "8h", 0.138, 0.4043, 0]], "relaxed_in": "r²SCAN", "starting_structure": "a measured one from the Crystallography Open Database"}, "ground_state": {"method": "r²SCAN", "program": "dft", "energy_above_hull_meV_per_atom": 0, "magnetic_order": "none"}, "notes_on_the_results": {"notes": ["The optical frequencies at Γ are without the shift of the longitudinal modes, which takes none above the highest.", "The zone's boundary is listed only where a wave doubles the cell. The softest mode there has 58% of its kinetic energy on Sb, 27% on Zn and 15% on O, and moves the atoms mostly perpendicular to c. Zn moves furthest.", "The remaining notes are on the crystal's structure and ground state.", "Learned potentials relaxed some other structures of this formula and put them higher, and DFT didn't calculate them, so one may still be lower."]}, "run_times": {"this_property": ["r²SCAN single point (28 atoms, 64 k-points): 22 s on 4 vCPUs (AMD EPYC).", "r²SCAN single point, 57 runs: from 22 s (28 atoms, 64 k-points) to 57 s (56 atoms, 32 k-points) on 16 vCPUs (AMD EPYC), summing to 41 min.", "r²SCAN DFPT permittivity and Born charges with their ground state (28 atoms, 24 k-points, further k-points of its own for the field's response): 31 s on 16 vCPUs (AMD EPYC).", "phonopy, phonon spectrum and thermal properties from given force constants (28 atoms): 5 s on 4 vCPUs (AMD EPYC).", "phonopy, phonon density of states from given force constants (28 atoms): 3 s on 4 vCPUs (AMD EPYC).", "phonopy, phonon dispersion from given force constants (28 atoms): 2 s on 4 vCPUs (AMD EPYC).", "Together these used 11 vCPU-hours."]}}